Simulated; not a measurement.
{"film": "amorphous InGaZnO₄", "defect": "an oxygen vacancy", "method": "Plane-wave PAW DFT in VASP 6.6.1, with the potentials In_d, Ga_d_GW, Zn, O and H, at 450 eV, in a periodic amorphous cell of about 72 metal atoms, made self-consistent at the one k-point (¼, ¼, ¼). Each run begins with a rough one in PBEsol, which in a charged cell gives a BRMIX warning, as it starts from neutral atoms. Every run is a single point at a structure that r²SCAN relaxed in our DFT code, in a cell that a learned potential had quenched. A defect's structure is a minimum from a search about one site. It needn't be the lowest there, nor its charge the stable one. The cell has one defect for about 100 O, and a uniform background cancels any charge. Its O are matched to the perfect film's by the least movement, which also names any vacant site, and a distance from the defect is from the nearest of that site and its H. r²SCAN and LAK are meta-GGAs, and HSE06 is a screened hybrid. A quadrupole coupling, as NMR sees it, is C_Q = eQV_zz/h, where V_zz is the largest principal value in size of the electric field gradient at the nucleus, with the atoms at rest and no spin. η is that tensor's asymmetry, from 0 to 1, and near 1 the sign of C_Q means little. Q is 2.85783 for ²H, −25.58 for ¹⁷O, 772 for ¹¹⁵In, 107 for ⁷¹Ga and 122 for ⁶⁷Zn, in mb (Pyykkö, Mol. Phys. 116, 1328, 2018), the last good to 8%. The cores are frozen, so their polarisation is left out. The atoms described are any H, any hydroxyl's O, the nearest metal to any H on metal and, where electrons are trapped, the nearby metal or pair of metals whose spheres gain most s electrons in r²SCAN. Beside an H, those must also match the metals that hold the electrons in our DFT code. If that leaves no O or no metal, the most changed one is added, which is that within 4 Å whose 1s level the defect moves most, up or down. In, Ga and Zn count as bonded to O within 2.65, 2.35 and 2.5 Å, and to H within 2.45, 2.2 and 2.25, and H to O within 1.3.", "film's_making": "The film is modelled by 8 cubic, periodic and stoichiometric cells of 168 atoms, with no surface and no hydrogen of their own. A learned potential cooled each from a melt, at 10 K/ps from 1,900 to 700 K, at no pressure. r²SCAN relaxed the cells to zero pressure, though a cube keeps a shear stress of about 1 GPa, and aged them: it put a vacancy (neutral, and +2) or a proton at each O, or a hydride beside each metal atom, relaxed, undid that and relaxed again, and kept any form that was over 0.04 eV lower with no O–O or metal–metal bond. A wider search can still find lower ones. A sputtered or ALD film isn't made so, and its structure may differ.", "known_errors": "Against PySCF's r²SCAN with all electrons in 11 small molecules, the gradients at In, Ga and Zn were on average 10 to 12% too small with the usual potentials, and 2 to 4% with semicore ones, which free the next s and p shells. With either they were about 4% too small at O, and 3% too large at H. In four cells of amorphous InGaZnO₄, semicore potentials raised In's by 10%, Ga's by 9% and Zn's by 4%. No value here is corrected for that. In five defects' cells with the usual potentials, a cutoff of 600 eV or four k-points moved an element's in r²SCAN by under 1% on average. No larger cell was tried, and no second code has repeated a film.", "lab_check": "Against seven measured couplings of Zn, Ga and O in crystalline oxides and hydroxides, r²SCAN's median miss was 20%, which misses our bar of 15%, LAK's 20% and HSE06's 18%. r²SCAN's were 20 to 26% too small at three Ga, 43% at the one Zn, and up to 17% too large at three O. With semicore potentials, which we tried afterwards, its median miss was 18%. We found none at In or H, or in a film.", "series": "Quadrupole couplings: oxygen vacancies in amorphous InGaZnO₄", "cell": {"name": "cell 5, site 89", "atoms_with_no_defect": "In24 Ga24 Zn24 O96", "side_Å": 12.84, "film's_density_g/cm³": 5.84}, "charge": "0", "metals_about_the_vacant_site_in_the_perfect_film": "InZn3", "atoms_within_4_Å_of_the_defect_or_described_below,_by_their_numbers_in_this_cell,_xyz_in_Å": "the vacant site: 0.00 0.00 0.00; Zn 56: 0.88 0.00 -1.36; In 19: -1.19 -1.23 0.04; Zn 54: -0.65 1.68 0.26; O 98: 1.09 2.19 0.97; O 163: 2.64 -0.36 -0.33; O 93: -2.76 0.45 -0.03; Zn 61: 2.35 0.65 1.42; O 88: 0.27 -1.64 -2.54; O 82: -0.06 -3.12 -0.12; O 114: -2.18 -1.40 1.96; Zn 57: -0.49 -1.19 3.04; O 137: -1.47 2.70 -1.24; O 85: 2.07 1.57 -2.07; O 81: 1.53 -0.27 2.94; O 87: -2.03 2.50 1.52; O 121: -2.74 -1.90 -1.31; Ga 37: 0.99 -3.09 -1.63; In 4: 2.55 2.95 -0.42; Ga 25: -3.60 -0.06 -1.67", "about_this_form": ["In r²SCAN this form's highest filled level lies 0.3 to 0.7 eV under the conduction edge. ", "The film doesn't go back once this defect is undone, so its changes include a lasting rearrangement."], "nuclei": [{"nucleus": "¹⁷O of atom 137", "is": "the most changed O within 4 Å", "neighbours_(and_how_many_O_each_metal_has)": "Zn at 1.99 Å (4 O), In at 2.01 Å (5 O), In at 2.18 Å (6 O)", "from_the_defect_Å": 3.32, "in_the_perfect_film": "Zn at 2.02 Å (4 O), In at 2.05 Å (5 O), In at 2.25 Å (5 O), In at 2.34 Å (6 O)", "moved_from_there_Å": 0.23, "in_the_perfect_film_in_r²SCAN": {"C_Q_MHz": 2.14, "η": 0.68}, "C_Q_MHz": {"r²SCAN": 3.58, "LAK": 3.25, "HSE06": 3.8}, "η": {"r²SCAN": 0.67, "LAK": 0.62, "HSE06": 0.73}}, {"nucleus": "¹¹⁵In of atom 19", "is": "a metal with a share of the trapped electrons", "neighbours": "O at 2.16, 2.16, 2.21 and 2.29 Å; nearest metal Zn at 2.79 Å", "from_the_defect_Å": 1.71, "in_the_perfect_film": "O at 2.08, 2.10, 2.11, 2.13 and 2.28 Å; nearest metal Ga at 3.13 Å", "moved_from_there_Å": 0.36, "s_electrons_gained_in_r²SCAN": 0.1, "in_the_perfect_film_in_r²SCAN": {"C_Q_MHz": 114, "η": 0.5}, "C_Q_MHz": {"r²SCAN": -139, "LAK": -154, "HSE06": -156}, "η": {"r²SCAN": 0.66, "LAK": 0.58, "HSE06": 0.62}}, {"nucleus": "⁶⁷Zn of atom 56", "is": "a metal with a share of the trapped electrons", "neighbours": "O at 2.07, 2.09 and 2.11 Å; nearest metal Zn at 2.79 Å", "from_the_defect_Å": 1.62, "in_the_perfect_film": "O at 1.99, 2.07, 2.12, 2.17 and 2.21 Å; nearest metal Zn at 2.75 Å", "moved_from_there_Å": 0.4, "s_electrons_gained_in_r²SCAN": 0.07, "in_the_perfect_film_in_r²SCAN": {"C_Q_MHz": 19.3, "η": 0.25}, "C_Q_MHz": {"r²SCAN": -13.2, "LAK": -13.7, "HSE06": -13.9}, "η": {"r²SCAN": 0.33, "LAK": 0.36, "HSE06": 0.38}}], "other_atoms_within_4_Å": {"columns": "the atom (and its neighbours), its distance from the defect in Å, C_Q in MHz in the perfect film in r²SCAN, the same here in r²SCAN, LAK and HSE06, and η here in r²SCAN", "rows": ["Zn 54 (4 O) 1.82 -18.2 -18.6 -18.7 -18.9 0.55", "O 98 (InZn3) 2.63 0.94 -1.56 1.42 1.62 0.98", "O 163 (InZn3) 2.68 4.08 3.60 3.39 3.77 0.29", "O 93 (In3GaZn, was In3Ga) 2.79 -3.22 -2.90 -2.83 -3.07 0.37", "Zn 61 (4 O) 2.83 18.9 -17.6 -18.0 -18.4 0.68", "O 88 (InGaZn2) 3.03 2.71 2.15 2.06 2.28 0.70", "O 82 (InGaZn) 3.12 3.64 3.40 3.14 3.60 0.60", "O 114 (In2Zn2) 3.25 2.08 -2.72 -2.57 -2.77 0.63", "Zn 57 (4 O) 3.30 33.4 29.5 30.0 29.8 0.69", "O 85 (InGaZn2) 3.32 -2.88 -2.25 -2.13 -2.39 0.78", "O 81 (InZn3) 3.33 3.47 -2.37 -2.18 -2.54 0.98", "O 87 (InGaZn) 3.56 3.72 -3.23 -3.00 -3.43 0.85", "O 121 (In3Ga) 3.58 -1.18 -1.02 -0.96 -1.11 0.56", "Ga 37 (4 O) 3.63 14.7 13.6 13.5 13.9 0.54", "In 4 (6 O) 3.92 99 -112 -110 -119 0.95", "Ga 25 (5 O) 3.96 -8.8 3.6 3.7 3.9 0.69"]}, "run_times": ["r²SCAN ground state, with core levels and field gradients, in VASP, 2 runs (167 to 168 atoms): 502 to 615 s each on 16 vCPUs (AMD EPYC, Intel Xeon).", "LAK ground state, with core levels and field gradients, in VASP (167 atoms): 1,826 s on 16 vCPUs (AMD EPYC).", "HSE06 ground state, with core levels and field gradients, in VASP (167 atoms): 4,695 s on 16 vCPUs (AMD EPYC)."]}